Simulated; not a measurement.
{"formula": "Ba3NiO4", "space_group": "R-3", "property": "relaxed structure and formation energy", "method": {"name": "r²SCAN+U (U = 2.4 eV on Ni)", "program": "dft", "known_error": "On oxides and halides with a U in our tests, it missed measured formation enthalpies by 0.03 eV per atom and volumes by 1% on average. Its competing phases and elements may have used any of our builds. Put on one zero, their energies agreed within 0.13 meV per atom in nine of ten, but about one magnetic run in fifty ended in another state."}, "notes": ["A learned potential took the relaxation's first steps, and DFT finished it. No distortion of lower symmetry was looked for, except any that an order of spins or orbitals brings, so the crystal may be unstable against one.", "The hull is built from a list of measured and predicted phases of these elements, in the same method. Most of those were relaxed by a learned potential and then loosely by DFT, which in a few left the potential's cell as it was.", "The energies of the metals with a U, and of O₂, F₂ and Cl₂, each have a shift that is fitted to measured formation enthalpies.", "A label such as O1 counts that element's sites, in the structure's order.", "The formation energy is relative to bcc Ba, Ni's fitted energy and O₂'s fitted energy.", "In our tests on oxides of divalent Mn or Ni, the gap in r²SCAN with a U was mostly too narrow, by up to 1.8 eV.", "r²SCAN+U can choose the wrong magnetic order, or give one to a crystal that really has none."], "values": {"formation_energy_eV_per_atom": -2.404, "energy_above_hull_meV_per_atom": 30, "band_gap_eV": 2.31, "gap_is_direct": false, "least_direct_gap_eV": 2.32, "density_g_per_cm3": 5.99, "volume_Å3_per_atom": 18.53, "magnetic_order": "antiferromagnetic", "kind_of_order_is_decided_in_this_method": true, "net_moment_μB_per_formula_unit": 0.0, "dimensions_of_bonding": 3, "is_polar": false, "nearest_neighbours_Å": {"Ni–O": 1.85, "Ba–O": 2.74}, "neighbours": {"Ba": "7 O at 2.74 to 2.91 Å", "Ni": "3 O at 1.85 Å [NiO₃ trigonal plane]", "O1": "6 Ba at 2.75 Å", "O2": "6 Ba at 2.74 Å", "O3": "1 Ni at 1.85 Å and 5 Ba at 2.76 to 2.91 Å"}, "shortest_distances_of_other_pairs_Å": {"Ba–Ni": 3.26, "Ba–Ba": 3.62}, "lowest_mixture_of_other_formulas": [{"formula": "BaO", "space_group": "Fm-3m", "share_of_atoms": 0.75, "formation_energy_eV_per_atom": -2.833, "structure_is_from": "the Materials Project"}, {"formula": "NiO", "space_group": "Fm-3m", "share_of_atoms": 0.25, "formation_energy_eV_per_atom": -1.234, "structure_is_from": "the Materials Project"}], "energy_above_that_mixture_meV_per_atom": 30}, "structure": {"cell": {"a": 7.86, "c": 16.626}, "sites": [["Ba", "18f", 0.0028, 0.4162, 0.2515], ["Ni", "6c", 0, 0, 0.2416], ["O", "3a", 0, 0, 0], ["O", "3b", 0, 0, 0.5], ["O", "18f", 0.0011, 0.7665, 0.2512]], "relaxed_in": "r²SCAN+U (U = 2.4 eV on Ni)", "before_relaxation": {"source": "a calculated one from the Materials Project", "space_group": "R-3c", "cell": {"a": 7.957, "c": 16.805}, "sites": [["Ba", "18e", 0.4149, 0, 0.25], ["Ni", "6a", 0, 0, 0.25], ["O", "6b", 0, 0, 0], ["O", "18e", 0.7672, 0, 0.25]]}}, "measured": ["Measured at an unlisted temperature, in space group R-3c: a = 7.861 Å and c = 16.536 Å (Lander, Acta Crystallographica 4, 148, 1951; COD 2311078). The relaxed volume is 0.5% larger. Only the cell is compared, since that entry's coordinates are uncertain. The relaxed crystal is less symmetric than the measured one: its cell's shape differs by strains of up to 0.4%."], "notes_on_the_results": {"notes": ["The crystal's relaxation began in space group R-3c with 16 atoms in the primitive cell, and didn't keep that symmetry.", "Through its 7 O, Ba shares faces with 4 Ba, edges with 6 Ba and 1 Ni, and corners with 6 Ba and 3 Ni. Through its 3 O, Ni shares edges with 3 Ba, and corners with 9 Ba.", "Another structure of this formula, one built by analogy with a form of Mg₃NiO₄, in space group Pm-3m, lies 392 meV per atom above the crystal.", "Occupations of the d shells' natural orbitals, out of 1 for each spin, with U = 2.4 eV on Ni: Ni, majority 1.00 × 2, 0.99 × 2, 0.96 and minority 0.99 × 2, 0.92, 0.25 × 2.", "The band gap is indirect, from a point near k = (0, 0, 0.19) to a point near k = (0, 0, 0.87). At their nearest, the two edges' k-points lie 0.25 Å⁻¹ apart. The least direct gap lies at a point near k = (0, 0, 0.31). Here k is in the reciprocal axes of the conventional cell."]}, "run_times": {"relaxation_and_ground_state": ["r²SCAN+U single point, 6 runs (16 atoms, spin-polarised): from 10 s (50 k-points, light settings) to 65 s (162 k-points) on 4 vCPUs, summing to 3.4 min.", "r²SCAN+U single point, 11 runs (spin-polarised): from 10 s (32 atoms, 25 k-points, light settings) to 41 s (32 atoms, 32 k-points, light settings) on 16 vCPUs (AMD EPYC), summing to 3.6 min.", "r²SCAN+U relaxation, 2 runs (spin-polarised): 67 s (32 atoms, 25 k-points, 10 steps) and 71 s (16 atoms, 50 k-points, 7 steps) on 4 vCPUs.", "r²SCAN+U single point (16 atoms, 50 k-points, light settings): 5 s on 4 vCPUs (AMD EPYC).", "r²SCAN+U single point with band energies, 2 runs (16 atoms, 162 k-points, spin-polarised): 68 s (bands at 17 k-points) and 2.4 min (bands at 47 k-points) on 4 vCPUs (Intel Xeon 6975P-C).", "r²SCAN+U single point with band energies (16 atoms, 162 k-points, bands at 30 k-points, spin-polarised): 31 s on 16 vCPUs (AMD EPYC).", "Together these used 1.7 vCPU-hours."]}}